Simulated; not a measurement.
{"formula": "C5H6OS", "space_group": "P2_1/c", "property": "band gap", "method": {"name": "HSE06, without phonons or spin–orbit coupling, but for the values that name the coupling", "program": "dft", "known_error": "In our tests on crystals of molecules or rare-gas atoms, HSE06's gap was 2 to 4.6 eV narrower than our G₀W₀'s and 3.8 narrower than one measured band gap, though 0.3 above one edge of absorption."}, "notes": ["HSE06's band edges were sought on its k-mesh, at points where the ground state's bands lie at or near their edges, and where its own levels pointed to a narrower gap. So a place that symmetry doesn't fix is usually taken from those bands, and is only rough.", "Coordinates of k are in the reciprocal axes of the conventional cell."], "values": {"band_gap_eV": 4.55, "gap_type": "indirect, but nearly direct", "valence_top_at": "near k = (0.07, 0, −0.28)", "conduction_bottom_at": "Γ", "least_direct_gap_eV": 4.58, "least_direct_gap_at": "Γ", "band_gap_with_spin_orbit_eV": 4.56}, "structure": {"cell": {"a": 10.909, "b": 7.435, "c": 6.706, "beta": 105.86}, "sites": [["C", "4e", 0.086, -0.0029, 0.3036], ["C", "4e", 0.1363, 0.1185, 0.1951], ["C", "4e", 0.1763, 0.572, 0.9827], ["C", "4e", 0.295, 0.0007, 0.5053], ["C", "4e", 0.3974, 0.6468, 0.3118], ["H", "4e", -0.0133, 0.5419, 0.7586], ["H", "4e", 0.0901, 0.1921, 0.056], ["H", "4e", 0.1546, 0.6704, 0.087], ["H", "4e", 0.331, 0.5924, 0.3927], ["H", "4e", 0.3656, 0.7201, 0.75], ["H", "4e", 0.4929, 0.6559, 0.4161], ["O", "4e", 0.4061, 0.5282, 0.1483], ["S", "4e", 0.2964, 0.152, 0.3094]], "relaxed_in": "r²SCAN+rVV10", "starting_structure": "a measured one from the Crystallography Open Database"}, "ground_state": {"method": "r²SCAN+rVV10", "program": "dft", "energy_above_hull_meV_per_atom": 238, "band_gap_eV": 3.74, "magnetic_order": "none"}, "notes_on_the_results": {"notes": ["At their nearest, the two edges' k-points lie 0.27 Å⁻¹ apart.", "The gap with spin–orbit coupling is HSE06's, plus the 0.01 eV that the coupling adds to the gap in r²SCAN on this structure.", "The remaining notes are on the crystal's structure and ground state.", "Its volume ends 5% smaller than in the measured structure from which it began. The calculation leaves out thermal and zero-point expansion."]}, "run_times": {"this_property": ["HSE06 single point with band energies (52 atoms, 12 k-points, bands at 7 k-points): 36 s on 16 vCPUs (Intel Xeon).", "r²SCAN single point, 2 runs (52 atoms): 12 s (72 k-points) and 18 s (24 k-points) on 16 vCPUs (Intel Xeon).", "r²SCAN single point with band energies, 2 runs (52 atoms, 24 k-points): 12 s (bands at 15 k-points) and 20 s (bands at 37 k-points) on 16 vCPUs (Intel Xeon).", "r²SCAN+SOC single point with band energies (52 atoms, 24 k-points, with a search for the band edges over many further k-points): 29 s on 16 vCPUs (Intel Xeon).", "Together these used 34 vCPU-minutes.", "Of these, the runs added for a study of the band edges with spin–orbit coupling (methods run: r²SCAN, r²SCAN+SOC) used 24 vCPU-minutes.", "A calculation may also rest on runs that weren't added for it."]}}